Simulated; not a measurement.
{"formula": "CsNdP4O12", "space_group": "P2_1/c", "property": "refractive index and optical absorption", "method": {"name": "r²SCAN by independent particles, moved to HSE06's gap, without excitons, local fields, phonons or spin–orbit coupling", "program": "our DFT code", "known_error": "We have no test with 4f electrons held in the core, and in our tests on 54 other crystals with direct gaps over 1.2 eV, it missed the refractive index measured below the gap by 3% on average."}, "notes": ["The 4f electrons of Nd are held in the core, so every transition from or to them is missing, and the real crystal can absorb light below these onsets.", "The onsets share the error of HSE06's gap. In our tests on 19 crystals other than halides to which it gave over 6 eV, HSE06 missed the measured gap, mostly an edge of absorption, by 0.65 eV on average, and was usually too narrow.", "The remaining notes are on the crystal's structure and ground state.", "Nd is calculated as trivalent, with its 4f electrons held in the core, so their moment and levels are left out. Its PAW file is pslibrary's, regenerated with an added f projector that was set by agreement with VASP.", "The gap in r²SCAN is usually too narrow, but the 4f levels that are left out, above all Pr's and Tb's, can really lie inside a wide gap, and make the real one narrower still."], "structure": {"cell": {"a": 10.494, "b": 9.077, "c": 13.041, "beta": 124.07}, "sites": [["Cs", "4e", 0.2259, 0.0644, 0.0406], ["Nd", "4e", 0.317, 0.7264, 0.8184], ["P", "4e", 0.0317, 0.0294, 0.2848], ["P", "4e", 0.1992, 0.6029, 0.0254], ["P", "4e", 0.3246, 0.1751, 0.3642], ["P", "4e", 0.3846, 0.0945, 0.741], ["O", "4e", 0.0443, 0.5401, 0.9038], ["O", "4e", 0.0754, 0.5809, 0.7246], ["O", "4e", 0.123, 0.5975, 0.2943], ["O", "4e", 0.1609, 0.7055, 0.0936], ["O", "4e", 0.1596, 0.1579, 0.3451], ["O", "4e", 0.2649, 0.0505, 0.5993], ["O", "4e", 0.2767, 0.2063, 0.756], ["O", "4e", 0.3002, 0.6577, 0.9873], ["O", "4e", 0.3693, 0.0364, 0.3315], ["O", "4e", 0.4224, 0.5356, 0.3227], ["O", "4e", 0.4275, 0.2453, 0.4872], ["O", "4e", 0.4868, 0.6794, 0.7473]], "relaxed_in": "r²SCAN", "starting_structure": "a measured one from the Crystallography Open Database"}, "values": {"refractive_index_at_long_wavelengths": 1.62, "electronic_permittivity": 2.63, "refractive_index_at_589_nm": 1.63, "birefringence_at_long_wavelengths": 0.009, "birefringence_at_589_nm": 0.009, "abbe_number": 77, "onset_of_direct_absorption_at_1_per_μm_eV": 7.88, "onset_above_band_gap_eV": 0.34, "onset_of_direct_absorption_at_10_per_μm_eV": 8.21, "direct_absorption_at_589_nm_per_μm": 0, "efficiency_of_an_ideal_solar_cell_0.5_μm_thick_by_direct_absorption_percent": 0.0}, "ground_state": {"method": "r²SCAN", "program": "our DFT code", "energy_above_hull_meV_per_atom": 0, "magnetic_order_without_4f_moments": "none"}, "notes_on_the_results": {"notes": ["Every transition is moved up by 1.15 eV, which makes the least direct gap 7.55 eV, as in HSE06. That is also its band gap, to within 0.02 eV.", "The transition across r²SCAN's least direct gap, at Γ, is forbidden or nearly so: its Kane energy 2|p|²/m is under 0.01 eV. The first transition at that point whose mean Kane energy is 1 eV or more lies 0.69 eV higher.", "Direct absorption that is under 1 per μm, but can still matter in a thick piece, begins at the least direct gap of 7.55 eV.", "The polarisations' onsets lie close together: their spread, from where one reaches 1 per μm to where all do, is 0.03 eV.", "Up to 15 eV, the mean ε₂, smoothed by 0.1 eV, has peaks of 0.66 at 8.5 eV and 3.0 at 10.5 eV."]}, "run_times": {"this_property": ["Our DFT code, HSE06 single point with band energies (72 atoms, 6 k-points, bands at 7 k-points): 9.0 min on 32 vCPUs (Intel Xeon).", "Our DFT code, r²SCAN single point with independent-particle optics (72 atoms, 3×3×3 k-mesh, 476 bands, k·p interpolation between the k-points): 2.6 min on 16 vCPUs (Intel Xeon).", "Our DFT code, r²SCAN single point with independent-particle optics (72 atoms, 3×3×3 k-mesh, 1 k-point for the optics, 168 empty bands): 99 s on 16 vCPUs (Intel Xeon).", "Together these used 5.9 vCPU-hours."]}}